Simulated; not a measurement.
{"formula": "MoOF2", "space_group": "I4/mcm", "property": "magnetic moments under pressure", "method": {"name": "r²SCAN+U (U = 2.7 eV on Mo), from cells of slightly less and more volume with the shape and atoms relaxed, at 0 K", "program": "dft", "known_error": "In our tests of r²SCAN on three strongly magnetic metals, the net moment's fall with pressure was within 12% of the measured one in two of them, but three times too small in YFe₂, and in 29 crystals whose d ln m/d ln V was 1 or more, another meta-GGA found no magnetic order in half, and typically differed by a factor of two in the rest."}, "notes": ["Those differ slightly, which adds to the error of any difference between the runs, and can by itself fail a check.", "The remaining notes are on the crystal's structure and ground state.", "r²SCAN+U can choose the wrong magnetic order, or give one to a crystal that really has none."], "caution": "Some of these results are doubtful; see the notes after them.", "values": {"log_moment_slope_with_log_volume": null, "hydrostatic_bulk_modulus_GPa": null}, "structure": {"cell": {"a": 5.589, "c": 7.568}, "sites": [["Mo", "4c", 0, 0, 0], ["O", "4a", 0, 0, 0.25], ["F", "8h", 0.1796, 0.6796, 0]], "relaxed_in": "r²SCAN+U (U = 2.7 eV on Mo)", "starting_structure": "a calculated one, made by putting other elements into a structure from the Materials Project or the Crystallography Open Database and relaxing it with the learned potential PET-OMat"}, "ground_state": {"method": "r²SCAN+U", "program": "dft", "energy_above_hull_meV_per_atom": 35, "magnetic_order": "ferromagnetic", "kind_of_order_is_decided_in_this_method": false}, "notes_on_the_results": {"notes": ["Under pressure the energy jumps in a strained cell, as it does where the electrons end in another state, so no slope is given.", "Its elastic constants didn't settle whether the structure is mechanically stable, and these results are for it with its symmetry kept.", "The remaining notes are on the crystal's structure and ground state.", "The magnetic order is undecided, since the states that were compared may fill their orbitals differently.", "The crystal comes out as a metal with its U, which suits insulators: a U favours moments, and an order of charges or orbitals that would open a gap can be missed."]}, "run_times": {"this_property": ["r²SCAN+U relaxation in a fixed cell (8 atoms, 7×7×7 k-mesh, spin-polarised, 1 step): 10 s on 16 vCPUs (AMD EPYC).", "r²SCAN+U relaxation in a fixed cell (8 atoms, 7×7×7 k-mesh, spin-polarised, 1 step): 29 s on 16 vCPUs (AMD EPYC).", "Together these used 10 vCPU-minutes."]}}